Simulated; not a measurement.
{"material": "amorphous SiO₂/largely crystalline HfO₂ with an oxide layer of 75% Tm and 25% In", "family": "dipole layers between amorphous silica and largely crystalline hafnia", "design": {"dopant": "Tm", "codopant": "In", "share": 25}, "added_cations_1e14_per_cm2": {"In": 1.81, "Tm": 5.44}, "method": "Learned potentials made this structure. NEP89 quenched the two films, and PET-MAD relaxed them, and then, with every mass set to 25 u, melted the middle of the stack at 5000 K, held it at 3200 K for 4.5 ps, cooled it to 1400 K in 9 ps and then to 100 K, and relaxed it. r²SCAN in our DFT code at 500 eV (PAW, Γ point, dipole correction) then relaxed it for up to 12 steps, towards 0.12 eV/Å. Atoms tagged 0 stayed where the potentials put them, and those tagged 2 moved as one body. The undoped stacks' and crystalline oxides' values were calculated beforehand in our DFT code, with the same PAW files. A threshold shift is the vacuum step of a blank, which is the same stack with a layer of HfO₂, less this stack's. The learned potential is poor for open 4f shells, so it melted Lu in place of Tm, and only the DFT relaxation tells the two apart. There Tm is trivalent, with its 4f electrons held in the core, so their levels are left out of the gap.", "check_against_measurements": "This method missed its check: for six elements, differences between mean shifts were 0.32 V off, where 0.25 was allowed and predicting no change gives 0.44. That supports a large change's direction, and not its size. The other quantities are unchecked. No measured shift was compared for In. No measured shift was compared for Tm.", "limits": "There is no silicon channel, gate metal or fixed charge, and the layer was put at the interface by hand. The potentials have no explicit long-range electrostatics. PET-MAD's energies favour large dipoles more than r²SCAN's do, so it probably exaggerates differences between layers. The slab's free faces can set its gap. The melt's height is fixed by an assumed volume for each oxide, which the added thickness mostly repeats.", "note": "This is one small glass. Its step scatters from glass to glass by 0.6 to 1.2 V, depending on the layer, so only the mean of many is a prediction. A state's shares are as our DFT code divides it among the atoms, and another division would give other shares.", "caution": "Some of these results are doubtful; see the notes after them.", "zero_of_the_shifts": "The blank only adds HfO₂ to HfO₂, which should shift nothing, yet its vacuum step lies 0.26 ± 0.05 V from that of the stack with no layer, for an unknown cause. So the zero of these shifts is unsure by about that much, and those from the blank were mostly more negative than the measured ones. This layer's mean shift is negative from the blank and positive from the stack with no layer, so the calculation doesn't show which way it moves a threshold.", "threshold_shift_of_all_cells_V": {"mean": -0.171, "standard_error": 0.075, "cells": 128, "mean_from_the_stack_with_no_layer": 0.094}, "r2SCAN": {"vacuum_step_hafnia_less_silica_eV": -2.677, "slab_gap_eV": 3.628, "highest_filled_state_shares": {"O": 0.96, "Si": 0.01, "Hf": 0.01, "Tm": 0.02, "In": 0.01}, "lowest_empty_state_shares": {"O": 0.39, "Si": 0.0, "Hf": 0.6, "Tm": 0.0, "In": 0.0}, "threshold_shift_V": 1.254, "largest_force_left_eV_per_angstrom": 0.119, "dopants": {"In": {"effective_coordination_number": 4.61, "oxygen_bond_angstrom": 2.094, "share_of_its_oxygens_on_Si": 0.6, "share_of_its_oxygens_on_Hf": 0.4}, "Tm": {"effective_coordination_number": 4.81, "oxygen_bond_angstrom": 2.199, "share_of_its_oxygens_on_Si": 0.48, "share_of_its_oxygens_on_Hf": 0.52}}, "Si_O_Si_bridges": 40, "oxygens_on_one_Si": 16, "O_O_bonds": 0}, "structure_from_the_learned_potentials": {"cell_angstrom": [10.5, 10.5, 29.0], "elements": "O O Si O O O O O O Si Si O Si Si Si O O O Si O O O Si O O O Si Si O O Si O O O Si O Si O O Si O O O O O Si O Si O Si Si O O Si Si Si O O O O O Si O O O O Si Si O O O O Hf Hf O Hf O O Hf O Hf O O Hf Hf O Hf O Hf O O O O O O Hf O O O O O Hf O Hf O O Hf Hf O O Hf O O O O O O O O O Hf O O O O Hf O O Hf Hf Hf O O Hf O Hf Hf O O O O O Hf O O Tm Tm O In O O O In O O Tm O O O O Tm Tm O Tm", "tags": "10000100011111010100010000011110100100011101110110011100100100010010101011121212111122212122221111112211112121212221212212112212111122222222112211111111111111111111", "positions_angstrom": [[5.317, 4.399, 10.103], [2.27, 1.735, 8.364], [4.449, 5.534, 6.166], [8.019, 7.15, 5.173], [8.524, 3.012, 6.398], [0.02, 2.363, 10.56], [5.318, 6.712, 5.425], [0.569, 9.319, 8.613], [6.514, 10.289, 7.664], [2.972, 0.828, 9.546], [1.833, 7.519, 12.166], [5.916, 8.52, 9.805], [8.22, 1.937, 15.068], [1.008, 1.941, 11.756], [6.81, 8.898, 8.481], [8.143, 2.34, 13.512], [5.598, 1.404, 5.8], [8.347, 9.053, 9.095], [6.651, 0.181, 6.065], [6.735, 7.722, 7.371], [9.37, 0.597, 7.817], [4.07, 3.283, 11.982], [8.494, 4.187, 7.51], [1.124, 5.967, 8.289], [9.398, 8.479, 6.864], [2.342, 7.92, 7.142], [1.857, 1.486, 6.776], [9.702, 3.672, 10.173], [4.429, 1.281, 10.125], [5.113, 0.213, 17.89], [7.415, 3.218, 12.319], [7.057, 4.287, 8.211], [0.961, 2.628, 16.65], [2.818, 5.676, 6.072], [5.484, 4.293, 8.555], [1.428, 3.353, 12.561], [4.62, 2.615, 6.298], [8.17, 0.663, 5.629], [8.886, 5.684, 7.094], [5.819, 8.39, 14.966], [1.504, 7.123, 10.625], [3.175, 8.385, 12.117], [1.88, 10.378, 6.544], [0.627, 8.178, 13.008], [0.259, 1.044, 12.804], [1.353, 5.722, 9.861], [4.791, 5.529, 7.761], [1.547, 4.567, 13.638], [4.586, 0.819, 12.799], [1.972, 9.331, 7.777], [1.638, 6.504, 6.822], [4.419, 5.877, 11.923], [8.412, 3.757, 11.146], [4.023, 4.614, 11.025], [9.27, 1.555, 6.494], [6.573, 7.714, 5.751], [2.68, 4.796, 10.147], [0.367, 1.914, 6.217], [4.869, 4.063, 5.566], [1.995, 6.064, 13.044], [4.868, 2.918, 7.9], [9.285, 6.987, 6.212], [3.149, 9.836, 8.769], [6.441, 2.176, 11.536], [9.59, 3.572, 8.538], [6.321, 9.27, 5.279], [4.865, 1.839, 11.598], [9.541, 9.507, 8.12], [2.119, 1.058, 10.932], [3.066, 2.214, 5.978], [0.053, 5.013, 10.479], [0.346, 6.641, 5.82], [4.984, 4.392, 19.592], [8.293, 4.541, 19.695], [9.826, 3.584, 18.705], [3.107, 0.685, 22.29], [4.337, 8.19, 18.609], [8.356, 9.776, 21.811], [4.972, 9.84, 19.644], [6.605, 7.371, 23.824], [8.338, 9.898, 19.609], [6.669, 8.565, 19.746], [2.868, 7.287, 16.309], [0.122, 1.609, 18.188], [10.106, 5.932, 22.301], [3.102, 4.558, 23.774], [8.36, 3.268, 23.397], [1.726, 9.341, 15.232], [4.858, 8.519, 23.395], [3.245, 1.256, 16.03], [1.358, 7.048, 22.008], [4.855, 1.803, 22.004], [4.857, 7.05, 22.006], [3.104, 9.808, 23.758], [9.918, 8.589, 19.989], [6.467, 7.189, 18.334], [3.089, 10.464, 20.146], [8.517, 0.679, 17.976], [4.384, 3.052, 18.231], [1.522, 7.706, 18.905], [10.105, 7.37, 23.824], [3.107, 5.931, 22.301], [4.939, 3.258, 15.464], [1.309, 4.293, 19.628], [8.434, 3.15, 16.103], [10.15, 0.57, 20.106], [6.606, 5.935, 22.298], [8.244, 9.577, 16.07], [10.11, 2.118, 23.817], [9.697, 8.58, 15.354], [8.357, 8.522, 23.396], [0.238, 4.961, 14.494], [8.362, 4.527, 21.818], [1.361, 1.802, 21.999], [1.352, 9.774, 21.81], [2.759, 4.284, 14.718], [6.609, 9.814, 23.767], [6.639, 0.578, 20.137], [4.862, 9.775, 21.812], [10.111, 4.56, 23.775], [9.904, 7.154, 18.554], [3.106, 2.115, 23.824], [6.795, 3.315, 19.323], [10.159, 5.702, 20.097], [4.852, 4.524, 21.818], [4.856, 3.267, 23.399], [1.555, 2.433, 19.372], [6.607, 4.561, 23.769], [3.07, 6.631, 18.086], [3.133, 3.146, 16.524], [1.255, 9.566, 19.751], [9.296, 0.701, 15.268], [8.355, 7.051, 22.006], [10.108, 0.683, 22.291], [6.606, 2.121, 23.82], [1.357, 8.518, 23.395], [6.606, 0.685, 22.292], [3.109, 7.368, 23.827], [10.106, 9.812, 23.766], [8.358, 1.802, 22.004], [8.444, 8.524, 17.921], [3.118, 5.372, 20.09], [1.359, 3.267, 23.397], [1.357, 4.523, 21.816], [2.092, 4.769, 17.795], [6.4, 1.842, 17.779], [5.083, 7.897, 11.693], [7.134, 9.183, 14.445], [4.93, 1.136, 14.754], [8.184, 5.946, 18.253], [6.352, 7.897, 16.46], [6.549, 5.749, 20.175], [0.274, 10.049, 14.055], [6.618, 4.382, 13.06], [4.684, 9.524, 15.194], [4.91, 4.993, 13.98], [6.873, 1.132, 15.683], [4.999, 5.726, 18.074], [5.406, 7.193, 13.962], [1.218, 10.421, 17.95], [0.993, 7.308, 15.114], [3.126, 9.688, 16.66], [0.073, 6.406, 16.882], [10.174, 4.316, 16.407]]}, "structure_after_r2SCAN": {"cell_angstrom": [10.5, 10.5, 29.0], "elements": "O O Si O O O O O O Si Si O Si Si Si O O O Si O O O Si O O O Si Si O O Si O O O Si O Si O O Si O O O O O Si O Si O Si Si O O Si Si Si O O O O O Si O O O O Si Si O O O O Hf Hf O Hf O O Hf O Hf O O Hf Hf O Hf O Hf O O O O O O Hf O O O O O Hf O Hf O O Hf Hf O O Hf O O O O O O O O O Hf O O O O Hf O O Hf Hf Hf O O Hf O Hf Hf O O O O O Hf O O Tm Tm O In O O O In O O Tm O O O O Tm Tm O Tm", "tags": "10000100011111010100010000011110100100011101110110011100100100010010101011121212111122212122221111112211112121212221212212112212111122222222112211111111111111111111", "positions_angstrom": [[5.364, 4.395, 10.109], [2.27, 1.735, 8.364], [4.449, 5.534, 6.166], [8.019, 7.15, 5.173], [8.524, 3.012, 6.398], [0.049, 2.311, 10.52], [5.318, 6.712, 5.425], [0.569, 9.319, 8.613], [6.514, 10.289, 7.664], [3.004, 0.82, 9.507], [1.903, 7.473, 12.094], [5.91, 8.508, 9.785], [8.262, 1.763, 14.92], [1.075, 1.919, 11.693], [6.81, 8.898, 8.481], [8.226, 2.219, 13.385], [5.598, 1.404, 5.8], [8.344, 9.055, 9.096], [6.651, 0.181, 6.065], [6.735, 7.722, 7.371], [9.37, 0.597, 7.817], [4.155, 3.173, 11.942], [8.494, 4.187, 7.51], [1.124, 5.967, 8.289], [9.398, 8.479, 6.864], [2.342, 7.92, 7.142], [1.857, 1.486, 6.776], [9.761, 3.649, 10.154], [4.481, 1.272, 10.017], [5.17, 0.053, 17.668], [7.484, 3.138, 12.236], [7.057, 4.287, 8.211], [0.95, 2.505, 16.417], [2.818, 5.676, 6.072], [5.484, 4.293, 8.555], [1.539, 3.358, 12.402], [4.62, 2.615, 6.298], [8.17, 0.663, 5.629], [8.886, 5.684, 7.094], [5.9, 8.257, 14.801], [1.694, 7.044, 10.554], [3.24, 8.335, 12.154], [1.88, 10.378, 6.544], [0.619, 8.121, 12.815], [0.393, 1.094, 12.844], [1.428, 5.645, 9.824], [4.791, 5.529, 7.761], [1.59, 4.5, 13.538], [4.717, 0.662, 12.622], [1.972, 9.331, 7.777], [1.638, 6.504, 6.822], [4.356, 5.771, 11.925], [8.478, 3.758, 11.122], [4.037, 4.512, 10.997], [9.27, 1.555, 6.494], [6.573, 7.714, 5.751], [2.724, 4.664, 10.071], [0.367, 1.914, 6.217], [4.869, 4.063, 5.566], [1.993, 6.043, 13.036], [4.868, 2.918, 7.9], [9.285, 6.987, 6.212], [3.149, 9.836, 8.769], [6.528, 2.121, 11.408], [9.59, 3.572, 8.538], [6.321, 9.27, 5.279], [4.962, 1.758, 11.486], [9.541, 9.507, 8.12], [2.181, 1.017, 10.904], [3.066, 2.214, 5.978], [0.128, 4.976, 10.481], [0.346, 6.641, 5.82], [5.04, 4.237, 19.369], [8.349, 4.374, 19.466], [9.88, 3.401, 18.516], [3.175, 0.498, 22.06], [4.433, 7.998, 18.418], [8.425, 9.59, 21.581], [5.043, 9.68, 19.41], [6.674, 7.185, 23.594], [8.402, 9.734, 19.393], [6.74, 8.4, 19.544], [2.928, 7.142, 16.118], [0.122, 1.432, 17.908], [10.174, 5.746, 22.071], [3.171, 4.372, 23.545], [8.428, 3.081, 23.168], [1.755, 9.2, 15.049], [4.926, 8.333, 23.165], [3.252, 1.098, 15.834], [1.426, 6.862, 21.779], [4.923, 1.617, 21.774], [4.925, 6.864, 21.776], [3.173, 9.622, 23.528], [9.998, 8.434, 19.803], [6.53, 7.022, 18.145], [3.156, 10.305, 19.919], [8.554, 0.504, 17.76], [4.412, 2.877, 18.073], [1.609, 7.592, 18.696], [10.173, 7.184, 23.594], [3.175, 5.745, 22.071], [4.989, 3.07, 15.386], [1.366, 4.091, 19.406], [8.417, 2.945, 16.012], [10.203, 0.419, 19.879], [6.674, 5.748, 22.068], [8.272, 9.405, 15.898], [10.179, 1.932, 23.588], [9.732, 8.438, 15.194], [8.425, 8.336, 23.166], [0.239, 4.811, 14.351], [8.43, 4.34, 21.588], [1.429, 1.616, 21.769], [1.42, 9.588, 21.581], [2.792, 4.176, 14.617], [6.677, 9.628, 23.537], [6.701, 0.409, 19.923], [4.93, 9.589, 21.582], [10.18, 4.374, 23.545], [9.976, 7.007, 18.369], [3.175, 1.928, 23.594], [6.848, 3.167, 19.097], [10.223, 5.532, 19.879], [4.92, 4.338, 21.589], [4.924, 3.081, 23.169], [1.602, 2.248, 19.089], [6.675, 4.375, 23.539], [3.125, 6.475, 17.882], [3.133, 2.975, 16.366], [1.309, 9.443, 19.521], [9.354, 0.554, 15.137], [8.423, 6.865, 21.777], [10.177, 0.497, 22.061], [6.675, 1.935, 23.59], [1.425, 8.332, 23.166], [6.675, 0.499, 22.062], [3.177, 7.182, 23.597], [10.174, 9.626, 23.536], [8.426, 1.616, 21.774], [8.518, 8.356, 17.747], [3.184, 5.21, 19.881], [1.428, 3.081, 23.167], [1.425, 4.337, 21.586], [2.153, 4.605, 17.6], [6.405, 1.743, 17.515], [5.124, 7.796, 11.643], [7.2, 9.027, 14.229], [4.955, 0.981, 14.581], [8.265, 5.767, 18.016], [6.466, 7.81, 16.295], [6.622, 5.599, 19.952], [0.3, 9.936, 13.877], [6.682, 4.262, 13.031], [4.74, 9.363, 15.004], [4.945, 4.848, 13.9], [6.912, 0.939, 15.469], [5.066, 5.556, 17.844], [5.492, 7.017, 13.867], [1.24, 10.27, 17.712], [1.022, 7.179, 14.93], [3.156, 9.525, 16.458], [0.173, 6.257, 16.723], [10.137, 4.198, 16.252]]}, "notes_on_the_results": {"known_limit": "Where our DFT code holds a lanthanide's 4f shell in the core, it uses pslibrary's PAW files with an added f projector. That projector was set by agreement with VASP, so a repeat in VASP isn't wholly independent. "}, "run_times": ["melt and quench of 2 cells with the learned potential PET-MAD, 64 runs (164 atoms): 2,062 to 6,628 s each on 4 vCPUs (AMD EPYC, Intel Xeon).", "r²SCAN relaxation in our DFT code, 128 runs (164 atoms): 166 to 1,168 s each on 16 vCPUs (AMD EPYC, Intel Xeon).", "HSE06 single point in our DFT code, 4 runs (164 atoms): 522 to 1,091 s each on 16 vCPUs (AMD EPYC, Intel Xeon)."]}